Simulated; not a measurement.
{"formula": "Rb2BeGeCl6", "space_group": "R3m", "property": "spin–orbit splittings at the band edges", "method": {"name": "r²SCAN with spin–orbit coupling", "program": "dft", "known_error": "In our tests on 11 semiconductors with no atom heavier than tellurium, r²SCAN's split-off energies were typically 5% under the measured ones (in Carrier and Wei, arXiv:cond-mat/0403409), while its gaps are usually too narrow, and its spin splittings have had only one test against measurement (Sakano et al., arXiv:1205.3005)."}, "notes": ["The bands, and so the gap, were made self-consistent with spin–orbit coupling, with no atom moved.", "Coordinates of k are in the reciprocal axes of the conventional cell.", "The remaining notes are on the crystal's structure and ground state.", "The gap of a halide in r²SCAN+rVV10 is typically 25 to 35% too narrow, by our tests."], "structure": {"cell": {"a": 7.07, "c": 19.747}, "sites": [["Rb", "3a", 0, 0, 0], ["Rb", "3a", 0, 0, 0.4952], ["Be", "3a", 0, 0, 0.7039], ["Ge", "3a", 0, 0, 0.2436], ["Cl", "9b", 0.1689, 0.8311, 0.8494], ["Cl", "9b", 0.1775, 0.8225, 0.3604]], "relaxed_in": "r²SCAN+rVV10", "starting_structure": "a calculated one from the Alexandria database"}, "values": {"r²SCAN_gap_without_the_coupling_eV": 3.92, "r²SCAN_gap_with_the_coupling_eV": 3.91, "valence_top_at": "near k = (0.22, 0.26, 1.48)", "conduction_bottom_at": "zone-boundary point k = (0, 0, 1.5)", "valence_spin_splitting_meV": 4, "conduction_spin_splitting_meV": 0, "conduction_spin_splitting_coefficient_α_eV_Å": 0.06}, "ground_state": {"method": "r²SCAN+rVV10", "program": "dft", "energy_above_hull_meV_per_atom": 55, "magnetic_order": "none"}, "notes_on_the_results": {"notes": ["Without the coupling, neither edge is a threefold level that lies clear of the other bands, so no split-off energy is given.", "Spins at the valence edge: the band's two branches lie 3.7 meV apart. The edge is a valley away from the k-points at which time reversal makes them meet, so it has no linear coefficient.", "Spins at the conduction edge: the band's two branches lie within 1 meV of each other. Near the zone-boundary point k = (0, 0, 1.5) they part by 2αk, with a linear coefficient α of 0.06 eV Å across [0 0 1] and next to nothing along it. The spins circle round the point at right angles to k, in Rashba's pattern. Their component along any one axis makes up at most 50% of their squared length, with each direction of k weighted by its splitting squared. Rashba's pattern makes up 100% of the spins' squared length, with the same weights.", "The remaining notes are on the crystal's structure and ground state.", "The crystal's relaxation began in space group R3 with 10 atoms in the primitive cell, and ended within 0.03 Å of the higher symmetry of space group R3m."]}, "run_times": {"this_property": ["r²SCAN single point, 2 runs (10 atoms): 8 s (50 k-points) and 14 s (162 k-points) on 4 vCPUs (Intel Xeon).", "r²SCAN single point with band energies, 2 runs (10 atoms, 50 k-points): 20 s (bands at 40 k-points) and 2.1 min (bands at 41 k-points) on 4 vCPUs (Intel Xeon).", "r²SCAN+SOC single point with band energies (10 atoms, 50 k-points, with a search for the band edges over many further k-points): 32 s on 16 vCPUs (Intel Xeon).", "Together these used 20 vCPU-minutes."]}}